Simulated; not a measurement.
{"series": "Loss of SiMe3 from MH2(SiMe3) as a radical, in the gas", "what_changes": "the central atom, M", "about": "These values are gathered from the members' own records, and the series may have further members that aren't given here. A pair of members is compared in the methods that have both. The methods disagree on it if two put it in opposite orders, each by more than any stated margin, and it's otherwise too close to tell if one is within that margin. Signs are counted likewise. A percentage is null where the mean size is within the margin. Agreement between methods doesn't show that they're right.", "quantities": [{"quantity": "the reaction's enthalpy at 298 K, in kJ/mol", "methods_and_checks": ["Single points, in Gaussian bases, on PBE0-D3(BJ) structures, with shared vibrational and spin–orbit terms. CCSD(T) is in a triple-zeta basis, with MP2's correction to quadruple zeta. A member may never have been made. The check that follows covers only the members that are marked as within it. On 36 measured main-group bond enthalpies (nearly all to H, halogens or alkyls, and none of them to Ga or In), ωB97M-V is off by a mean of 10 kJ/mol (3.1%), and passes the marks that were set beforehand."], "members": [{"member": "BH2(SiMe3)", "ωB97M-V": 371.2, "PBE0-D3(BJ)": 350.7, "r²SCAN-D4": 336.6, "ωB97M(2)": 363.9, "CCSD(T)": 360.5}, {"member": "AlH2(SiMe3)", "ωB97M-V": 291.8, "PBE0-D3(BJ)": 273.0, "r²SCAN-D4": 261.3, "ωB97M(2)": 286.0, "CCSD(T)": 285.8}, {"member": "GaH2(SiMe3)", "ωB97M-V": 289.1, "PBE0-D3(BJ)": 276.8, "r²SCAN-D4": 267.6, "ωB97M(2)": 290.2, "CCSD(T)": 291.6}, {"member": "InH2(SiMe3)", "ωB97M-V": 265.7, "PBE0-D3(BJ)": 250.6, "r²SCAN-D4": 238.0, "ωB97M(2)": 263.7, "CCSD(T)": 261.7}, {"member": "PH2(SiMe3)", "note": "It's within the check.", "ωB97M-V": 322.6, "PBE0-D3(BJ)": 307.6, "r²SCAN-D4": 296.0, "ωB97M(2)": 319.5, "CCSD(T)": 312.0}, {"member": "AsH2(SiMe3)", "note": "It's within the check.", "ωB97M-V": 289.9, "PBE0-D3(BJ)": 282.6, "r²SCAN-D4": 272.5, "ωB97M(2)": 294.4, "CCSD(T)": 289.0}, {"member": "SbH2(SiMe3)", "note": "It's within the check.", "ωB97M-V": 257.7, "PBE0-D3(BJ)": 251.6, "r²SCAN-D4": 238.8, "ωB97M(2)": 261.4, "CCSD(T)": 256.2}, {"member": "BiH2(SiMe3)", "ωB97M-V": 231.7, "PBE0-D3(BJ)": 225.9, "r²SCAN-D4": 212.2, "ωB97M(2)": 234.3, "CCSD(T)": 230.3}], "agreement": {"margin": 4.0, "all methods": {"on_each_member's_sign": {"agree": 8, "disagree": 0}, "on_each_pair's_order": {"agree": 24, "disagree": 0, "too_close_to_tell": 4}}, "PBE0-D3(BJ) against ωB97M-V": {"on_each_member's_sign": {"agree": 8, "disagree": 0}, "on_each_pair's_order": {"agree": 24, "disagree": 0, "too_close_to_tell": 4}, "mean_difference": -12.6, "mean_absolute_difference_as_percent_of_the_mean_size": 4.3, "mean_absolute_difference_in_changes_between_members_as_percent_of_their_mean_size": 13.9}, "r²SCAN-D4 against ωB97M-V": {"on_each_member's_sign": {"agree": 8, "disagree": 0}, "on_each_pair's_order": {"agree": 24, "disagree": 0, "too_close_to_tell": 4}, "mean_difference": -24.6, "mean_absolute_difference_as_percent_of_the_mean_size": 8.5, "mean_absolute_difference_in_changes_between_members_as_percent_of_their_mean_size": 15.1}, "ωB97M(2) against ωB97M-V": {"on_each_member's_sign": {"agree": 8, "disagree": 0}, "on_each_pair's_order": {"agree": 24, "disagree": 0, "too_close_to_tell": 4}, "mean_difference": -0.788, "mean_absolute_difference_as_percent_of_the_mean_size": 1.3, "mean_absolute_difference_in_changes_between_members_as_percent_of_their_mean_size": 10.9}, "CCSD(T) against ωB97M-V": {"on_each_member's_sign": {"agree": 8, "disagree": 0}, "on_each_pair's_order": {"agree": 25, "disagree": 0, "too_close_to_tell": 3}, "mean_difference": -4.07, "mean_absolute_difference_as_percent_of_the_mean_size": 1.6, "mean_absolute_difference_in_changes_between_members_as_percent_of_their_mean_size": 11.4}}}, {"quantity": "the length of the bond that breaks, in Å", "methods_and_checks": ["Relaxed in PBE0-D3(BJ), in the DFT code. On 33 measured gas-phase bond lengths, PBE0-D3(BJ) is off by a mean of 0.009 Å (0.5%), and passes the marks that were set beforehand."], "members": [{"member": "BH2(SiMe3)", "PBE0-D3(BJ)": 2.014}, {"member": "AlH2(SiMe3)", "PBE0-D3(BJ)": 2.469}, {"member": "GaH2(SiMe3)", "PBE0-D3(BJ)": 2.412}, {"member": "InH2(SiMe3)", "PBE0-D3(BJ)": 2.589}, {"member": "PH2(SiMe3)", "PBE0-D3(BJ)": 2.267}, {"member": "AsH2(SiMe3)", "PBE0-D3(BJ)": 2.375}, {"member": "SbH2(SiMe3)", "PBE0-D3(BJ)": 2.587}, {"member": "BiH2(SiMe3)", "PBE0-D3(BJ)": 2.669}]}]}